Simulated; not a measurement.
{"fragment": "SiF4", "formula": "SiF4", "face": "Mo(110)", "about": "Part of a network of reactions for the thermal atomic layer deposition of Mo on itself. The slab was cut from the crystal at rev-vdW-DF2's lattice (a = 3.149 Å), and is 6.7 Å thick, with its lowest 50% of atoms held. In rev-vdW-DF2's tests of this slab with Cl, CO and an adatom, a finer k-mesh than the energies' moved an energy of adsorption by up to 0.03 eV (1.5%), a wider cell (where the site was the same) by 0.02 eV (0.8%), and more held layers by 0.02 eV (0.9%), where the percentages are of those energies' mean size. ", "method": "Plane-wave PAW DFT. rev-vdW-DF2 made the structures and vibrations, from starts that learned potentials proposed, and r²SCAN+rVV10, optB88-vdW and RPBE are single points on those structures. optB88-vdW is close kin to rev-vdW-DF2, so their agreement shows little, and RPBE has no dispersion, so it binds large fragments too weakly. A star marks what is adsorbed. Each fragment is alone in its cell on a clean face, where a film that grows is crowded and rough. Energies are electronic, with no zero-point energy unless they say so. The slab is Mo64, with its lowest 32 atoms held, in a cell of 1.12 nm² by 25 Å, with a dipole correction. Its k-mesh is 2×2 shifted for structures and 3×3 for energies, which are extrapolated from a Gaussian smearing of 0.2 eV. Each energy had a search for lower electronic states. rev-vdW-DF2's also tested for a magnet, and the other methods have spin only where it found one. Free molecules and solids were relaxed in rev-vdW-DF2 too, in cells and meshes of their own, and each method has one cutoff for them and the slab. Atoms count as bonded within 1.22 times the sum of their covalent radii plus 0.1 Å, and hollows of different stacking aren't told apart. Wavenumbers are with the slab held still, so by the reduced mass the stretch of a bond to one of its atoms is too low, by up to about half where that atom is much the lighter.", "search": "The learned potential PET-MAD relaxed 64 starts, which were made by bringing the free molecule down onto the face, so a form that lies behind a barrier isn't among them. It then tried 32 changes to the lowest. Another learned potential relaxed 96 more starts. DFT relaxed 5 of the proposed structures.", "known_errors": ["Against 9 binding energies of H, O and small molecules on Ru, Rh and Ir, derived from measurements, the mean absolute error was 0.33 eV (29% of the mean size) in rev-vdW-DF2, 0.49 (43%) in r²SCAN+rVV10, 0.33 (29%) in optB88-vdW and 0.29 (25%) in RPBE. In rev-vdW-DF2, all of them were too strong. RPBE's error is mostly that of NH₃ and two alkanes, which it binds too weakly or not at all. In rev-vdW-DF2, 7 differences between them of over 0.2 eV (0.61 on average) were 25% off, and 100% had the right sign. So rev-vdW-DF2 missed our pass mark (0.2 eV and 25%, with differences under 50% off and 85% right in sign). Trends between faces are barely tested. No measured case had a halogen, a precursor or a large ligand, or was on Mo or a compound.", "A random 75 early fragments were searched again, about three times as hard and from another seed. In rev-vdW-DF2 that found a state over 0.1 eV lower (3% of a mean formation energy) in 6 of them, by at most 0.8 eV. The larger ones among them had had about 50 to 65 starts on PET-MAD, where later ones have 112."], "adsorption_energy_eV": {"reaction": "SiF4(g) → SiF4*", "rev-vdW-DF2": -0.22, "r²SCAN+rVV10": -0.32, "optB88-vdW": -0.29, "RPBE": 0.13, "range": "0.45 eV, 187% of their mean size (0.10 eV without RPBE)", "signs": "differ, but only by RPBE's"}, "formation_energy_eV": {"reaction": "4 HF(g) + SiH4(g) → SiF4* + 4 H2(g)", "rev-vdW-DF2": -5.37, "r²SCAN+rVV10": -5.86, "optB88-vdW": -5.65, "RPBE": -4.51, "range": "1.35 eV, 25% of their mean size (0.49 eV without RPBE)", "signs": "agree"}, "desorption": {"about": "Whole, by detailed balance with an ideal gas, assuming that every collision sticks with no barrier, on 15 sites a nm². It may react sooner. The adsorbate's atoms vibrate harmonically on a rigid slab, with imaginary modes and those under 50 cm⁻¹ raised to that, which understates the entropy of what is loosely bound.", "°C": [200, 300, 400], "rev-vdW-DF2_zero_point_change_on_adsorbing_eV": 0.01, "free_energy_of_adsorption_at_10_Pa_eV": {"rev-vdW-DF2": [0.85, 1.05, 1.26], "r²SCAN+rVV10": [0.75, 0.95, 1.16], "optB88-vdW": [0.77, 0.98, 1.18]}, "log10_rate_constant_per_s": {"rev-vdW-DF2": [12.9, 13.1, 13.2], "r²SCAN+rVV10": [11.8, 12.2, 12.5], "optB88-vdW": [12.1, 12.5, 12.7], "range": [1.1, 0.9, 0.7]}, "unbound_at_this_structure_or_too_weakly_bound_for_a_rate_in": ["RPBE"]}, "in_rev-vdW-DF2": {"bonded": "no bond to the slab", "bonds_to_the_slab_Å": "none, and the nearest contact is 3.29 Å", "own_bonds_Å": {"F1–Si2": 1.58, "Si2–F3": 1.58, "Si2–F4": 1.57, "Si2–F5": 1.58}, "bader_charge_e": -0.1, "bader_charges_e": {"F1": -0.86, "Si2": 3.31, "F3": -0.86, "F4": -0.83, "F5": -0.86}, "work_function_eV": {"clean": 4.84, "with_it": 4.75}, "largest_move_of_a_slab_atom_Å": 0.01, "wavenumbers_cm-1": "17 19 29 31 38 44 245 246 343 360 361 744 961 964 978", "structure_Å": "F1 0.00 0.00 3.35; Si2 1.37 0.62 3.84; F3 1.49 2.11 3.35; F4 1.40 0.59 5.41; F5 2.57 -0.24 3.29"}, "run_times": ["a search for a fragment's poses with the learned potential PET-MAD (69 atoms): 121 s on 16 vCPUs (AMD EPYC).", "relaxations with a learned potential, and not DFT (69 atoms): 16 s on one shared H100.", "rev-vdW-DF2 relaxation of a slab, 6 runs (64 to 69 atoms): 29 to 171 s each on 16 vCPUs (AMD EPYC).", "rev-vdW-DF2 single point on a slab, with a search for lower electronic states, 3 runs (64 to 69 atoms): 20 to 281 s each on 16 vCPUs (AMD EPYC).", "r²SCAN+rVV10 single point on a slab, with a search for lower electronic states, 2 runs (64 to 69 atoms): 134 to 166 s each on 16 vCPUs (AMD EPYC).", "optB88-vdW single point on a slab, with a search for lower electronic states, 2 runs (64 to 69 atoms): 41 to 43 s each on 16 vCPUs (AMD EPYC).", "RPBE single point on a slab, with a search for lower electronic states, 2 runs (64 to 69 atoms): 40 to 45 s each on 16 vCPUs (AMD EPYC).", "rev-vdW-DF2 force constants of an adsorbate by finite differences in the DFT code (69 atoms): 336 s on 16 vCPUs (AMD EPYC)."]}